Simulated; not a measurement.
{"formula": "C17H13N3O", "space_group": "P-1", "property": "orbital make-up of the electronic states", "method": {"name": "r²SCAN+rVV10, with Löwdin's projections of the states", "program": "our DFT code", "known_error": "In our tests on 61 crystals, our DFT code and VASP agreed within 0.05 eV on a centre and 1 point on a share nine times in ten, but another choice of orbitals often changes a share by 10 to 60% of itself, and typically moves a centre by 0.1 eV, or by 0.3 for an early metal's d and 0.7 for a metal's p."}, "notes": ["Our DFT code projects the states on free atoms' orbitals, made orthogonal by Löwdin's method, and our own script averages over energy, so counts and shares are approximate.", "A shell's centre is the mean energy of the middle 80% of its filled states, over all its element's atoms, and its marks are the means around their 10% and 90% points. Its count includes its share of the bonds, so a formally empty shell has one too.", "What a shell has below the lowest energy that is counted, as in the 2s bands of N, O and F, is left out, so its count can be short.", "Energies are from the valence-band top, and states are counted down to −12 eV. A shell may have gaps between its marks, so its centre is a mean and needn't be a level. Weight in a distant band can pull a mark far out, and the centre too.", "The shares of the highest filled and the lowest empty state are means over any states that are degenerate with them. Those within 0.3 eV can differ, since a flatter band nearby can outweigh that state.", "The rest of the states lies in shells that aren't named, such as most elements' outer s, or in no orbital, as between the atoms.", "The remaining notes are on the crystal's structure and ground state.", "In a crystal of molecules, the gap in r²SCAN+rVV10 was typically 35 to 45% narrower than by G₀W₀ in our tests."], "values": {"filled_shells": {"C 2p": {"electrons_per_atom": 2.7, "centre_eV": -5.13, "lower_mark_eV": -9.7, "upper_mark_eV": -1.4}, "H 1s": {"electrons_per_atom": 0.7, "centre_eV": -5.77, "lower_mark_eV": -9.8, "upper_mark_eV": -3.3}, "O 2p": {"electrons_per_atom": 4.6, "centre_eV": -3.58, "lower_mark_eV": -6.7, "upper_mark_eV": -0.7}, "N 2p": {"electrons_per_atom": 3.3, "centre_eV": -4.69, "lower_mark_eV": -9.6, "upper_mark_eV": -1.0}}, "shares_within_0.3_eV_of_the_valence_band_top_percent": {"C 2p": 58, "N 2p": 27, "O 2p": 12, "H 1s": 2, "the rest": 1}, "shares_within_0.3_eV_of_the_conduction_band_bottom_percent": {"C 2p": 72, "N 2p": 24, "the rest": 3}, "shares_of_the_highest_filled_state_percent": {"C 2p": 59, "N 2p": 28, "O 2p": 11, "H 1s": 1, "the rest": 1}, "shares_of_the_lowest_empty_state_percent": {"C 2p": 74, "N 2p": 22, "the rest": 3}}, "structure": {"cell": {"a": 8.016, "b": 9.11, "c": 9.36, "alpha": 75.16, "beta": 85.33, "gamma": 86.17}, "sites": [["C", "2i", -0.0049, 0.2041, 0.2097], ["C", "2i", 0.04, 0.4627, 0.3077], ["C", "2i", 0.0654, 0.5288, 0.8042], ["C", "2i", 0.0875, 0.6578, 0.8535], ["C", "2i", 0.1009, 0.1943, 0.3222], ["C", "2i", 0.1242, 0.3243, 0.3705], ["C", "2i", 0.2367, 0.3201, 0.4828], ["C", "2i", 0.2695, 0.135, 0.7397], ["C", "2i", 0.2699, 0.8991, 0.0277], ["C", "2i", 0.2743, 0.7806, 0.1547], ["C", "2i", 0.3418, 0.2268, 0.5957], ["C", "2i", 0.3665, 0.7875, 0.547], ["C", "2i", 0.392, 0.9015, 0.9116], ["C", "2i", 0.3984, 0.6645, 0.1688], ["C", "2i", 0.4805, 0.3317, 0.9471], ["C", "2i", 0.4826, 0.2144, 0.0754], ["C", "2i", 0.4935, 0.8454, 0.4259], ["H", "2i", 0.0233, 0.8957, 0.8291], ["H", "2i", 0.0575, 0.5622, 0.347], ["H", "2i", 0.1287, 0.4208, 0.8524], ["H", "2i", 0.1691, 0.6512, 0.9421], ["H", "2i", 0.1699, 0.0888, 0.3694], ["H", "2i", 0.1737, 0.9891, 0.0184], ["H", "2i", 0.1784, 0.7816, 0.243], ["H", "2i", 0.2587, 0.8673, 0.5436], ["H", "2i", 0.3248, 0.6782, 0.5384], ["H", "2i", 0.3837, 0.4218, 0.9386], ["H", "2i", 0.3867, 0.2105, 0.1641], ["H", "2i", 0.4027, 0.5734, 0.2693], ["H", "2i", 0.4189, 0.7667, 0.6551], ["O", "2i", 0.1332, 0.1551, 0.8025], ["N", "2i", 0.3044, 0.4002, 0.5506], ["N", "2i", 0.3907, 0.0205, 0.7822], ["N", "2i", 0.4685, 0.9654, 0.3199]], "relaxed_in": "r²SCAN+rVV10", "starting_structure": "a measured one from the Crystallography Open Database"}, "ground_state": {"method": "r²SCAN+rVV10", "program": "our DFT code", "energy_above_hull_meV_per_atom": 275, "magnetic_order": "none"}, "notes_on_the_results": {"notes": ["The remaining notes are on the crystal's structure and ground state.", "Its volume ends 6% smaller than in the measured structure from which it began. The calculation leaves out thermal and zero-point expansion."]}, "run_times": {"this_property": ["Our DFT code, r²SCAN+rVV10 single point with density of states (68 atoms, 36 k-points, 294-point k-mesh for the density of states): 4.4 min on 16 vCPUs (Intel Xeon)."]}}